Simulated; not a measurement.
{"formula": "CaFe4(PO4)4", "space_group": "P1", "property": "refractive index and optical absorption", "method": {"name": "r²SCAN+U by independent particles, moved to HSE06's gap, without excitons, local fields, phonons or spin–orbit coupling", "program": "dft", "known_error": "We have no test on magnets, and in our tests on 54 other crystals with direct gaps over 1.2 eV, it missed the refractive index measured below the gap by 3% on average."}, "notes": ["In a magnet one shift for all transitions is crude, and those within an ion's own shell, which colour many such crystals, are missing.", "The onsets share the error of HSE06's gap. In our tests on 44 magnetic insulators of 3d metals, HSE06 missed the measured gap, mostly an edge of absorption, by 0.7 eV on average, and was usually too wide.", "Coordinates of k are in the reciprocal axes of the conventional cell.", "The remaining notes are on the crystal's structure and ground state.", "In our tests on oxides, the gap in r²SCAN with a U missed measured ones by 0.5 eV on average, and was about as often too wide as too narrow.", "r²SCAN+U can choose the wrong magnetic order, or give one to a crystal that really has none."], "caution": "The crystal's structure or ground state is in some doubt; see the notes after the results.", "structure": {"cell": {"a": 5.371, "b": 8.454, "c": 8.719, "alpha": 93.58, "beta": 93.69, "gamma": 102.96}, "sites": [["Ca", "1a", -0.0028, -0.0014, -0.0012], ["Fe", "1a", 0.2941, 0.6834, 0.0133], ["Fe", "1a", 0.3868, 0.2424, 0.497], ["Fe", "1a", 0.7109, 0.3216, 0.0139], ["Fe", "1a", 0.7504, 0.7916, 0.5145], ["P", "1a", 0.1968, 0.3246, 0.1717], ["P", "1a", 0.2509, 0.8535, 0.3388], ["P", "1a", 0.7429, 0.6702, 0.8386], ["P", "1a", 0.8866, 0.18, 0.6745], ["O", "1a", 0.031, 0.7497, 0.8577], ["O", "1a", 0.1701, 0.2553, 0.6548], ["O", "1a", 0.1763, 0.8473, 0.1658], ["O", "1a", 0.1625, 0.4778, 0.0969], ["O", "1a", 0.3031, 0.0296, 0.4086], ["O", "1a", 0.3275, 0.3697, 0.336], ["O", "1a", 0.3538, 0.2271, 0.0761], ["O", "1a", 0.4916, 0.7844, 0.3579], ["O", "1a", 0.7208, 0.2765, 0.5876], ["O", "1a", 0.6133, 0.7931, 0.9272], ["O", "1a", 0.6461, 0.6501, 0.6661], ["O", "1a", 0.666, 0.508, 0.9074], ["O", "1a", 0.8235, 1.0008, 0.6101], ["O", "1a", 0.8449, 0.1817, 0.846], ["O", "1a", 0.9245, 0.213, 0.1683], ["O", "1a", 1.0344, 0.7493, 0.4205]], "relaxed_in": "r²SCAN+U (U = 2.5 eV on Fe)", "starting_structure": "a calculated one from the Materials Project"}, "values": {"refractive_index_at_long_wavelengths": 1.64, "electronic_permittivity": 2.71, "refractive_index_at_589_nm": 1.67, "refractive_index_at_589_nm_by_polarisation": {"at 40° from a": 1.65, "at 38° from b": 1.68, "at 43° from c": 1.69}, "birefringence_at_long_wavelengths": 0.023, "birefringence_at_589_nm": 0.042, "abbe_number": null, "onset_of_direct_absorption_at_1_per_μm_eV": 2.06, "onset_above_band_gap_eV": 0.22, "onset_of_direct_absorption_at_10_per_μm_eV": 4.13, "direct_absorption_at_589_nm_per_μm": 1.6, "efficiency_of_an_ideal_solar_cell_0.5_μm_thick_by_direct_absorption_percent": 10.4}, "ground_state": {"method": "r²SCAN+U", "program": "dft", "energy_above_hull_meV_per_atom": 74, "magnetic_order": "ferrimagnetic"}, "notes_on_the_results": {"notes": ["Every transition is moved up by 0.62 eV, which makes the least direct gap 1.85 eV, as in HSE06. That is also its band gap, to within 0.02 eV.", "The transition across r²SCAN+U's least direct gap, at the zone-boundary point k = (0.5, −0.5, 0), is forbidden or nearly so: its Kane energy 2|p|²/m is under 0.01 eV. No transition at that point up to 3.0 eV higher has a mean Kane energy of 1 eV.", "Some polarisation reaches 1 per μm at 1.85 eV, and each has done so by 3.65 eV. But they don't all reach it at once until 3.91 eV.", "Up to 9 eV, the mean ε₂, smoothed by 0.1 eV, has peaks of 1.5 at 4.7 eV, 0.89 at 6.4 eV and 0.86 at 7.2 eV.", "Light of 589 nm lies above the direct gap, so the index there is the real part of a complex one, which we haven't tested and which can change fast with the wavelength. The mean index doesn't rise from 656 nm to 486, where it is 1.69 and 1.65, so it has no Abbe number.", "Sunlight (AM1.5G) offers 18.5 mA/cm² above the band gap of 1.84 eV, of which a film 500 nm thick on a mirror, with no reflection at its front, absorbs 7.4. With only the radiative loss of a perfect absorber with that gap, a film's efficiency would be 10.4%.", "The remaining notes are on the crystal's structure and ground state.", "The crystal's relaxation moved far from the starting structure.", "Its opposed Fe moments are equal, as in an antiferromagnet, and it counts as ferrimagnetic only because no symmetry relates their sites."]}, "run_times": {"this_property": ["HSE06 single point with band energies (25 atoms, 20 k-points, bands at 6 k-points, spin-polarised): 93 s on 16 vCPUs (AMD EPYC).", "r²SCAN+U single point with independent-particle optics (25 atoms, 112 k-points, 200 bands, k·p interpolation between the k-points, spin-polarised): 4.6 min on 16 vCPUs (AMD EPYC).", "r²SCAN+U single point with independent-particle optics (25 atoms, 112 k-points, 1 k-point for the optics, 58 empty bands, spin-polarised): 5.5 min on 16 vCPUs (AMD EPYC).", "Together these used 3.1 vCPU-hours."]}}